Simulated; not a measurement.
{"formula": "SnS", "space_group": "Pnma", "property": "point defect", "of": {"defect": "S vacancy"}, "method": {"name": "DD-RSH-CAM supercell at one k-point, with the atoms held where r²SCAN+rVV10 left them after a search in PBEsol, and corrected for its size", "program": "VASP 6.6.1, with our DFT code for the band gap and the permittivities, our DFT code for the step to the valence-band top, and pydefect 0.10.1 for the correction", "known_error": "Seven anion vacancies' levels were 0.2 eV from measured ones on average. Any check of this hybrid's levels against measurement, here or in the notes, used r²SCAN's step from the supercell's highest filled level to the valence-band top. None was repeated with the hybrid's own step, which is used here. That step is calculated in our DFT code, and is taken to be the same in VASP. At its one k-point the perfect supercell has relaxed to a structure that differs by 0.10 Å (root mean square) from the crystal's own cell. The band edges are that cell's, and the supercell's may differ, so the levels' places in the gap are less sure."}, "notes": ["Charges from +2 to −2 were calculated, in a supercell of 48 atoms whose images lie 9.7 Å apart. There, at one mean-value k-point, away from Γ, VASP relaxed 14 defect structures with PBEsol, and then, with r²SCAN+rVV10, the best at each charge that the defect held. A relaxation stops, often at its first step in the second functional, once it is predicted to gain under 4 meV more in the first or 8 meV in the second, and that gain is counted. One that runs out of steps may have up to 50 meV left. The size correction (after Kumagai and Oba) uses a static permittivity of 23 to 33 by axis."], "caution": "Some of these results are doubtful; see the notes after them.", "values": {"host_band_gap_eV": 1.08, "stable_charges": [2, 0], "further_charges_may_be_stable": true, "transition_levels": [{"charges": "+2/0", "above_valence_band_eV": 0.51, "below_conduction_band_eV": 0.57}]}, "structure": {"cell": {"a": 11.176, "b": 3.956, "c": 4.444}, "sites": [["Sn", "4c", 0.1186, 0.25, 0.1289], ["S", "4c", 0.3501, 0.25, 0.0154]], "relaxed_in": "r²SCAN+rVV10", "starting_structure": "a measured one from the Crystallography Open Database"}, "ground_state": {"method": "r²SCAN+rVV10", "program": "our DFT code", "energy_above_hull_meV_per_atom": 0, "magnetic_order": "none"}, "notes_on_the_results": {"notes": ["VASP then ran DD-RSH-CAM on five of the defect's structures and on the perfect cell, with the atoms held. Those are the states that were stable in r²SCAN or might become so, and the hybrid hasn't tested any other charge. The valence-band top is the perfect cell's highest level, moved by DD-RSH-CAM's own step from its k-point to the true top, and the gap of 1.1 eV is DD-RSH-CAM's by our DFT code. These values leave out spin–orbit coupling, which narrows the ground state's gap by 0.02 eV. The step from the perfect cell's highest filled level to the valence-band top is 0.44 eV, by two DD-RSH-CAM runs in our DFT code on r²SCAN+rVV10's structures: the perfect supercell at its one k-point, and the crystal's own cell on a k-mesh. Having only one k-point shifts that level, usually downwards through the exact exchange, and counting the step from it cancels that error. DD-RSH-CAM's share of exact exchange falls from 100% at short range to 8% at long range, which is the inverse of the crystal's electronic permittivity, and is half way between at 0.4 Å.", "As the Fermi level rises through the gap, the defect's charge goes from +2 to 0. (+2/0) lies 0.51 eV above the valence-band top and 0.57 eV below the conduction-band bottom. It takes more than one electron at once, but there the charge +1 lies 0.06 eV higher, so near that a negative U isn't shown. No negative state was found to be stable in the gap (though the crossing (0/−2) lies only 0.04 eV inside the conduction band).", "Counting from the valence-band top, the study from r²SCAN+rVV10's energies, in HSE06's gap of 1.2 eV, has (+2/0) at 0.47 eV; (0/−2) at 1.12 eV. That puts (+2/0) 0.71 eV and (0/−2) 0.06 eV below HSE06's conduction-band bottom.", "At a charge of +2, its 3 nearest Sn (at first 2.64 Å away) move by 0.3 to 0.5 Å outwards. At a charge of 0, its 3 nearest Sn (at first 2.64 Å away) move by up to 0.4 Å outwards and 0.7 Å inwards.", "The study in r²SCAN has these doubts, which the hybrid hasn't tested. With the Fermi level at the conduction-band bottom, Sn on S's site and a distant vacancy of Sn together cost 0.7 eV less, so there this vacancy may turn into such a pair.", "The remaining notes are on the crystal's structure and ground state.", "At its size, the gap in r²SCAN+rVV10 is typically 20 to 40% too narrow, by our tests, and can be under half the real one."]}, "run_times": {"this_property": ["Our DFT code, r²SCAN DFPT permittivity and Born charges with their ground state (8 atoms, 120 k-points, 360-point k-mesh for the density and further k-points of its own for the field's response): 61 s on 16 vCPUs (AMD EPYC).", "Our DFT code, RPA@r²SCAN dielectric matrix at one q-point with its ground state (8 atoms, 4 k-points, 820 empty bands, 150 eV screening cutoff): 17 s on 16 vCPUs (AMD EPYC).", "Our DFT code, DD-RSH-CAM single point (8 atoms, 72 k-points): 44 s on 16 vCPUs (AMD EPYC).", "Our DFT code, DD-RSH-CAM's screened stand-in single point with band energies (8 atoms, 72 k-points, bands at 8 k-points): 2.0 min on 16 vCPUs (AMD EPYC).", "Our DFT code, r²SCAN single point, 2 runs (8 atoms): 4 s (50 k-points) and 9 s (210 k-points) on 4 vCPUs (Intel Xeon 6975P-C).", "Our DFT code, r²SCAN single point with band energies, 5 runs (8 atoms): from 5 s (50 k-points, bands at 6 k-points) to 11 s (50 k-points, bands at 35 k-points) on 4 vCPUs, summing to 38 s.", "Our DFT code, HSE06 single point with band energies (8 atoms, 72 k-points, bands at 8 k-points): 2.0 min on 16 vCPUs (AMD EPYC).", "Our DFT code, r²SCAN DFPT Γ-point phonons, permittivity and Born charges with their ground state (8 atoms, 120 k-points, 360-point k-mesh for the density and further k-points of its own for the field's response): 6.5 min on 4 vCPUs (Intel Xeon Platinum 8488C).", "pydefect, finite-size charge corrections, 18 runs: 2 to 3 s each on 4 vCPUs (AMD EPYC), summing to 38 s.", "Our DFT code, DD-RSH-CAM single point of the perfect supercell for the step to the valence-band top (48 atoms, 1 k-point): 10 s on 16 vCPUs (Intel Xeon).", "Our DFT code, DD-RSH-CAM single point with band edges for the step to the valence-band top (8 atoms, 126 k-points): 14 s on 16 vCPUs (Intel Xeon).", "Its runs, timed or not, include those on the perfect crystal, and the semilocal search for the defect's structures."]}}